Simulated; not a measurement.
{"formula": "K2Na2HgSb2", "space_group": "R-3m", "property": "Bader charges", "method": {"name": "r²SCAN+rVV10, with Bader's analysis of the density", "program": "our DFT code", "known_error": "In our tests on over 100 crystals, our DFT code's and VASP's mean charges of an element differed by 0.01 e in the median, and by about 0.3 e at most, in perchlorates, where our DFT code's match a calculation with all the electrons."}, "notes": ["A Bader charge is not an oxidation state: in a salt it's usually smaller, and in an alloy it also counts how the atoms share the space.", "Our own script averages the atoms' charges, and gives any maximum of the density on a bond between two like atoms of a non-metal or metalloid to those atoms.", "The values leave out spin–orbit coupling.", "The remaining notes are on the crystal's structure and ground state.", "Without spin–orbit coupling, a narrow gap in r²SCAN+rVV10 of a compound of Sb, Te, Hg or Tl can be too wide as well as too narrow.", "With spin–orbit coupling a gap in r²SCAN+rVV10 is usually too narrow, so it needn't be nearer the real one than the gap without."], "values": {"mean_charges_e": {"K": 0.74, "Na": 0.81, "Hg": -0.45, "Sb": -1.33}, "mean_basin_volumes_Å3": {"K": 25.5, "Na": 13.7, "Hg": 51.9, "Sb": 67.3}}, "structure": {"cell": {"a": 5.597, "c": 30.179}, "sites": [["K", "6c", 0, 0, 0.2054], ["Na", "6c", 0, 0, 0.3936], ["Hg", "3a", 0, 0, 0], ["Sb", "6c", 0, 0, 0.0876]], "relaxed_in": "r²SCAN+rVV10", "starting_structure": "a calculated one from the Open Quantum Materials Database"}, "ground_state": {"method": "r²SCAN+rVV10", "program": "our DFT code", "energy_above_hull_meV_per_atom": 66, "magnetic_order": "none"}, "notes_on_the_results": {"notes": ["The basins leave out 3% of the cell, where the density is under 0.001 electrons per bohr³."]}, "run_times": {"this_property": ["Our DFT code, r²SCAN+rVV10 single point with Bader charges (7 atoms, 196 k-points): 36 s on 4 vCPUs (Intel Xeon)."]}}